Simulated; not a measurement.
{"formula": "V5MoRu2", "space_group": "I4/mmm", "property": "orbital make-up of the electronic states", "method": {"name": "r²SCAN, with Löwdin's projections of the states", "program": "our DFT code", "known_error": "In our tests on 61 crystals, our DFT code and VASP agreed within 0.05 eV on a centre and 1 point on a share nine times in ten, but another choice of orbitals often changes a share by 10 to 60% of itself, and typically moves a centre by 0.1 eV, or by 0.3 for an early metal's d and 0.7 for a metal's p."}, "notes": ["Our DFT code projects the states on free atoms' orbitals, made orthogonal by Löwdin's method, and our own script averages over energy, so counts and shares are approximate.", "A shell's centre is the mean energy of the middle 80% of its filled states, over all its element's atoms, and its marks are the means around their 10% and 90% points. Its count includes its share of the bonds, so a formally empty shell has one too.", "Energies are from the Fermi level, and states are counted down to −12 eV, or −17 for V 3d and Mo 4d. A shell may have gaps between its marks, so its centre is a mean and needn't be a level. Weight in a distant band can pull a mark far out, and the centre too.", "Densities of states are of both spins, and are converged to about 5%, except beside narrow peaks and in dips. Those at the Fermi level are averaged over about 0.1 eV, so beside a steep edge they take in its tail.", "The rest of the states lies in shells that aren't named, such as most elements' outer s, or in no orbital, as between the atoms. Most metals' empty p shells aren't projected on, so their neighbours' counts and shares take in part of that weight."], "structure": {"cell": {"a": 6.005, "c": 5.975}, "sites": [["V", "2a", 0, 0, 0], ["V", "8f", 0.25, 0.25, 0.25], ["Mo", "2b", 0, 0, 0.5], ["Ru", "4c", 0, 0.5, 0]], "relaxed_in": "r²SCAN", "starting_structure": "a calculated one from the Alexandria database"}, "values": {"filled_shells": {"V 3d": {"electrons_per_atom": 3.9, "centre_eV": -2.05, "lower_mark_eV": -4.2, "upper_mark_eV": -0.6}, "Mo 4d": {"electrons_per_atom": 5.4, "centre_eV": -2.57, "lower_mark_eV": -4.5, "upper_mark_eV": -0.9}, "Ru 4d": {"electrons_per_atom": 7.3, "centre_eV": -3.36, "lower_mark_eV": -4.7, "upper_mark_eV": -1.6}}, "states_at_the_fermi_level_per_eV_per_atom": 0.68, "mean_states_per_eV_per_atom_in_ranges_from_the_fermi_level": {"−1.5 to 0 eV": 0.99, "−0.3 to 0 eV": 0.55, "0 to 0.3 eV": 0.56, "0 to 1.5 eV": 1.25}, "shares_at_the_fermi_level_percent": {"V 3d": 62, "Ru 4d": 15, "Mo 4d": 10, "the rest": 13}, "states_at_the_fermi_level_per_eV_per_atom_of_its_element": {"V 3d": 0.67, "Mo 4d": 0.56, "Ru 4d": 0.4}}, "ground_state": {"method": "r²SCAN", "program": "our DFT code", "energy_above_hull_meV_per_atom": 5, "magnetic_order": "none"}, "notes_on_the_results": {"notes": ["Within 1.5 eV of the Fermi level the density of states, per eV and atom and averaged over about 0.1 eV, is highest (1.81) at +1.30 eV. Within 1.5 eV of the Fermi level it is lowest (0.46) at +0.25 eV."]}, "run_times": {"this_property": ["Our DFT code, r²SCAN single point with density of states (8 atoms, 9×9×9 k-mesh, 16×16×16 k-mesh for the density of states): 16 s on 16 vCPUs (AMD EPYC)."]}}